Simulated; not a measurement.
{"formula": "C4H6O2N2", "space_group": "P2_1/c", "property": "spin–orbit splittings at the band edges", "method": {"name": "r²SCAN with spin–orbit coupling", "program": "dft", "known_error": "In our tests on 11 semiconductors with no atom heavier than tellurium, r²SCAN's split-off energies were typically 5% under the measured ones (in Carrier and Wei, arXiv:cond-mat/0403409), while its gaps are usually too narrow, and its spin splittings have had only one test against measurement (Sakano et al., arXiv:1205.3005)."}, "notes": ["The bands, and so the gap, were made self-consistent with spin–orbit coupling, with no atom moved.", "The crystal has an inversion, which with time reversal keeps every level twofold, so no band's spins are split.", "Coordinates of k are in the reciprocal axes of the conventional cell.", "The remaining notes are on the crystal's structure and ground state.", "In a crystal of molecules, the gap in r²SCAN+rVV10 was typically 35 to 45% narrower than by G₀W₀ in our tests."], "structure": {"cell": {"a": 3.806, "b": 11.475, "c": 5.07, "beta": 94.91}, "sites": [["C", "4e", 0.0209, 0.1243, 0.4433], ["C", "4e", 0.2188, 0.0709, 0.6818], ["H", "4e", 0.1522, 0.6913, 0.9846], ["H", "4e", 0.2111, 0.17, 0.3305], ["H", "4e", 0.3266, 0.576, 0.3905], ["O", "4e", 0.409, 0.1347, 0.8327], ["N", "4e", 0.1849, 0.5428, 0.2245]], "relaxed_in": "r²SCAN+rVV10", "starting_structure": "a measured one from the Crystallography Open Database"}, "values": {"r²SCAN_gap_without_the_coupling_eV": 4.67, "r²SCAN_gap_with_the_coupling_eV": 4.67, "valence_top_at": "zone-boundary point k = (0.5, 0, 0)", "conduction_bottom_at": "near k = (0.04, 0, −0.08)", "valence_spin_splitting_meV": 0, "valence_spin_splitting_coefficient_α_eV_Å": 0, "conduction_spin_splitting_meV": 0, "conduction_spin_splitting_coefficient_α_eV_Å": 0}, "ground_state": {"method": "r²SCAN+rVV10", "program": "dft", "energy_above_hull_meV_per_atom": 145, "magnetic_order": "none"}, "notes_on_the_results": {"notes": ["Without the coupling, neither edge is a threefold level that lies clear of the other bands, so no split-off energy is given."]}, "run_times": {"this_property": ["r²SCAN single point (28 atoms, 48 k-points): 13 s on 4 vCPUs (Intel Xeon).", "r²SCAN single point (28 atoms, 198 k-points): 15 s on 16 vCPUs (Intel Xeon).", "r²SCAN single point with band energies (28 atoms, 48 k-points, bands at 109 k-points): 15 s on 16 vCPUs (Intel Xeon).", "r²SCAN single point with band energies (28 atoms, 48 k-points, bands at 10 k-points): 16 s on 4 vCPUs (Intel Xeon).", "r²SCAN+SOC single point with band energies (28 atoms, 48 k-points, with a search for the band edges over many further k-points): 6 s on 16 vCPUs (AMD EPYC).", "Together these used 12 vCPU-minutes."]}}